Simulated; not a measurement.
{"formula": "Tl2Fe(SeO3)2", "space_group": "C2/m", "property": "effective masses", "method": {"name": "r²SCAN+U+rVV10 without spin–orbit coupling or phonons, as the bare bands' conductivity masses, averaged over each edge's carriers at 300 K", "program": "The DFT code and BoltzTraP2 26.3.1"}, "notes": ["The layers lie in the ab plane.", "A carrier's mass is the harmonic mean over directions.", "The distance to the next band is the least at one k-point, among the states within 0.1 eV of the edge.", "The masses are averaged over magnetic domains.", "Spin–orbit coupling on its heavy atoms can change the masses markedly.", "The moments are held in their order, which a real crystal may have lost at 300 K. Another order, even of nearly the same energy, can halve or double a heavy mass.", "Values are capped at 50 mₑ. A heavier mass is only rough, and the interpolation's noise can make it far too light.", "These masses can depend strongly on the U, and with the same U two codes differed by a quarter in one of our tests. Real carriers in such a crystal may hop as small polarons, which are left out.", "The remaining notes are on the crystal's structure and ground state.", "In our tests on oxides, the gap in r²SCAN with a U missed measured ones by 0.5 eV on average, and was about as often too wide as too narrow.", "r²SCAN+U+rVV10 can choose the wrong magnetic order, or give one to a crystal that really has none."], "caution": "Some of these results are doubtful; see the notes after them.", "structure": {"cell": {"a": 8.949, "b": 5.798, "c": 7.035, "beta": 108.53}, "sites": [["Tl", "4i", 0.207, 0, 0.6383], ["Fe", "2a", 0, 0, 0], ["Se", "4i", 0.3996, 0, 0.2313], ["O", "4i", 0.2446, 0, 0.0195], ["O", "8j", 0.0165, 0.2712, 0.2146]], "relaxed_in": "r²SCAN+U+rVV10 (U = 2.5 eV on Fe)", "starting_structure": "a calculated one from the Alexandria database"}, "values": {"electron_mass_mₑ": 0.71, "electron_masses_by_direction_mₑ": {"along b": 0.42, "at 9° from a": 0.77, "at 9° from the normal to the ab plane": 1.7}, "electron_mass_within_layers_mₑ": 0.55, "electron_density_of_states_mass_mₑ": 0.81, "effective_density_of_conduction_states_at_300_K_per_cm3": 1.8e+19, "distance_to_the_next_conduction_band_of_its_spin_eV": 1.27, "hole_mass_mₑ": 18, "hole_masses_by_direction_mₑ": {"along a": 9.8, "along b": 18, "normal to the ab plane": "over 50"}, "hole_mass_within_layers_mₑ": 13, "hole_density_of_states_mass_mₑ": 14, "effective_density_of_valence_states_at_300_K_per_cm3": 1.3e+21, "distance_to_the_next_valence_band_of_its_spin_eV": 0.75}, "ground_state": {"method": "r²SCAN+U+rVV10", "program": "dft", "energy_above_hull_meV_per_atom": 72, "magnetic_order": "antiferromagnetic"}, "notes_on_the_results": {"notes": ["Holes: 9.85 mₑ along a, 18.3 along b and 100 normal to the ab plane, with a harmonic mean of 18.1. Within the layers the mass runs from 9.86 mₑ along a to 18.3 along b, with a harmonic mean of 12.8. Their density-of-states mass, with all bands and valleys, is 13.8 mₑ. At the edge's own wavevector, the next band of its spin lies 1.08 eV lower. Among the states within 0.1 eV of the edge, that vertical distance falls to about 0.75 eV.", "The magnetic cell is twice as large as the crystal's primitive cell. That folds the bands, so the next band can be the same one, brought from another wavevector."], "on_the_method": {"known_error": "We have no test on magnets or on bands as narrow as its holes', whose masses depend strongly on the functional and the U, and whose real carriers often hop as small polarons."}}, "run_times": {"this_property": ["r²SCAN+U+rVV10 single point with band energies, 6 runs (22 atoms, 120 k-points, spin-polarised): from 28 s (bands at 1 k-point) to 3.0 min (bands at 261 k-points) on 16 vCPUs (Intel Xeon), summing to 11 min.", "BoltzTraP2, band interpolation and Boltzmann transport (22 atoms, 4 bands, 576 irreducible k-points): 8 s on 4 vCPUs (AMD EPYC).", "Together these used 2.9 vCPU-hours."]}}